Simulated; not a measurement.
{"material": "amorphous SiO₂/largely crystalline HfO₂ with an oxide layer of 50% Ge and 50% Pm", "family": "dipole layers between amorphous silica and largely crystalline hafnia", "design": {"dopant": "Pm", "codopant": "Ge", "share": 50}, "added_cations_1e14_per_cm2": {"Ge": 3.63, "Pm": 3.63}, "method": "Learned potentials made this structure. NEP89 quenched the two films, and PET-MAD relaxed them, and then, with every mass set to 25 u, melted the middle of the stack at 5000 K, held it at 3200 K for 4.5 ps, cooled it to 1400 K in 9 ps and then to 100 K, and relaxed it. r²SCAN in our DFT code at 500 eV (PAW, Γ point, dipole correction) then relaxed it for up to 12 steps, towards 0.12 eV/Å. Atoms tagged 0 stayed where the potentials put them, and those tagged 2 moved as one body. The undoped stacks' and crystalline oxides' values were calculated beforehand in our DFT code, with the same PAW files. A threshold shift is the vacuum step of a blank, which is the same stack with a layer of HfO₂, less this stack's. The learned potential is poor for open 4f shells, so it melted La in place of Pm, and only the DFT relaxation tells the two apart. There Pm is trivalent, with its 4f electrons held in the core, so their levels are left out of the gap.", "check_against_measurements": "This method missed its check: for six elements, differences between mean shifts were 0.32 V off, where 0.25 was allowed and predicting no change gives 0.44. That supports a large change's direction, and not its size. The other quantities are unchecked. No measured shift was compared for Ge. No measured shift was compared for Pm.", "limits": "There is no silicon channel, gate metal or fixed charge, and the layer was put at the interface by hand. The potentials have no explicit long-range electrostatics. PET-MAD's energies favour large dipoles more than r²SCAN's do, so it probably exaggerates differences between layers. The slab's free faces can set its gap. The melt's height is fixed by an assumed volume for each oxide, which the added thickness mostly repeats.", "note": "This is one small glass. Its step scatters from glass to glass by 0.6 to 1.2 V, depending on the layer, so only the mean of many is a prediction. A state's shares are as our DFT code divides it among the atoms, and another division would give other shares.", "caution": "Some of these results are doubtful; see the notes after them.", "zero_of_the_shifts": "The blank only adds HfO₂ to HfO₂, which should shift nothing, yet its vacuum step lies 0.26 ± 0.05 V from that of the stack with no layer, for an unknown cause. So the zero of these shifts is unsure by about that much, and those from the blank were mostly more negative than the measured ones. This layer's mean shift is negative from the blank and positive from the stack with no layer, so the calculation doesn't show which way it moves a threshold.", "threshold_shift_of_all_cells_V": {"mean": -0.233, "standard_error": 0.072, "cells": 126, "mean_from_the_stack_with_no_layer": 0.036}, "r2SCAN": {"vacuum_step_hafnia_less_silica_eV": -2.187, "slab_gap_eV": 3.728, "highest_filled_state_shares": {"O": 0.95, "Si": 0.03, "Hf": 0.0, "Ge": 0.0, "Pm": 0.02}, "lowest_empty_state_shares": {"O": 0.56, "Si": 0.02, "Hf": 0.08, "Ge": 0.31, "Pm": 0.03}, "threshold_shift_V": 0.579, "largest_force_left_eV_per_angstrom": 0.591, "dopants": {"Ge": {"effective_coordination_number": 4.39, "oxygen_bond_angstrom": 1.804, "share_of_its_oxygens_on_Si": 0.36, "share_of_its_oxygens_on_Hf": 0.36}, "Pm": {"effective_coordination_number": 5.56, "oxygen_bond_angstrom": 2.397, "share_of_its_oxygens_on_Si": 0.56, "share_of_its_oxygens_on_Hf": 0.4}}, "Si_O_Si_bridges": 41, "oxygens_on_one_Si": 14, "O_O_bonds": 0}, "structure_from_the_learned_potentials": {"cell_angstrom": [10.5, 10.5, 29.0], "elements": "O O O Si O Si O Si O O O Si Si O Si O Si O O Si O O O Si Si O O O Si Si O Si O Si O Si O Si O Si O O Si O Si O O O O Si O O O O O O O O O O Si O Si O Si O O O O O Si O Hf Hf O Hf O O O O O O Hf O Hf Hf O Hf O Hf O O O O O Hf Hf Hf O O Hf O Hf O O O O Hf Hf O O O Hf O O O Hf O O Hf O O O Hf O O O O O O Hf O Hf O O O Hf O O Hf O O Hf O Ge O O Ge Pm O O O O O O O O O O Pm O Pm Ge Ge Pm O", "tags": "1110100110100011111010010000001110010101011001001011010100111100100011102221121221221211112211121112121211212121221211222122212121112122121212211111111111111111111111", "positions_angstrom": [[2.641, 5.749, 9.945], [1.758, 2.445, 18.187], [4.679, 0.608, 9.871], [3.048, 6.274, 8.432], [5.661, 5.601, 9.55], [3.704, 4.766, 5.966], [3.866, 1.414, 7.477], [4.352, 3.266, 14.856], [0.632, 6.745, 14.466], [5.513, 8.206, 5.352], [6.66, 5.121, 11.913], [8.765, 9.824, 6.284], [5.03, 0.634, 8.294], [2.208, 0.648, 5.528], [2.182, 9.216, 11.528], [10.07, 9.402, 10.1], [5.645, 7.142, 9.002], [9.527, 7.943, 12.63], [8.836, 1.816, 9.692], [8.962, 6.721, 6.476], [4.268, 6.136, 12.079], [8.94, 5.704, 7.755], [10.147, 10.12, 5.44], [2.71, 6.099, 11.52], [7.987, 1.631, 8.271], [7.657, 6.452, 5.505], [0.04, 3.918, 8.913], [5.44, 9.821, 7.402], [5.764, 9.775, 5.795], [8.961, 4.293, 8.552], [3.453, 9.878, 12.204], [9.826, 9.339, 11.756], [0.772, 1.227, 9.172], [3.611, 1.467, 5.877], [2.461, 5.691, 5.364], [5.493, 5.467, 12.96], [8.666, 0.412, 7.474], [7.499, 0.785, 12.911], [1.766, 6.825, 7.61], [0.805, 10.109, 9.136], [6.324, 6.992, 7.549], [8.055, 4.494, 9.866], [5.1, 1.801, 10.961], [6.371, 1.542, 8.344], [6.106, 6.777, 5.944], [8.58, 10.297, 12.151], [8.414, 3.063, 7.622], [5.112, 5.533, 5.541], [2.102, 9.558, 9.945], [1.471, 6.856, 6.001], [6.181, 8.143, 10.124], [0.823, 9.861, 12.276], [4.819, 0.511, 5.2], [3.773, 2.242, 11.714], [8.879, 8.308, 6.881], [5.807, 3.13, 10.373], [3.632, 4.993, 7.587], [3.628, 3.132, 5.554], [2.169, 7.613, 11.735], [8.173, 2.013, 13.631], [9.592, 7.025, 14.032], [4.555, 9.106, 14.569], [1.202, 9.896, 5.947], [1.726, 8.403, 5.467], [6.54, 4.563, 10.402], [1.096, 9.805, 7.551], [4.09, 7.516, 8.63], [7.354, 10.024, 5.468], [6.283, 1.003, 11.802], [0.364, 2.611, 11.344], [10.397, 2.445, 9.826], [10.402, 6.494, 5.734], [4.156, 9.457, 23.366], [9.413, 9.452, 23.378], [5.302, 0.704, 23.8], [2.783, 9.455, 19.762], [1.741, 5.826, 18.037], [0.376, 2.452, 21.982], [9.647, 5.532, 17.818], [5.628, 5.956, 21.981], [5.299, 4.206, 23.795], [3.944, 7.983, 19.084], [4.152, 5.953, 23.365], [8.158, 2.452, 21.795], [5.798, 0.911, 18.286], [1.494, 0.704, 22.264], [7.08, 4.276, 19.984], [5.928, 4.204, 17.856], [9.75, 2.58, 17.842], [8.455, 5.91, 19.58], [0.379, 9.453, 21.983], [8.154, 5.955, 21.794], [1.628, 0.718, 20.129], [7.159, 6.182, 17.902], [2.031, 4.206, 20.075], [1.488, 7.702, 22.26], [7.218, 6.43, 15.528], [3.054, 2.276, 19.675], [6.927, 7.559, 20.172], [2.862, 0.708, 23.739], [0.284, 0.829, 18.243], [0.056, 7.698, 23.793], [2.926, 6.108, 19.59], [5.298, 7.704, 23.797], [4.762, 2.753, 18.833], [4.129, 0.422, 19.476], [8.117, 0.704, 23.757], [5.786, 7.555, 18.512], [4.153, 2.453, 23.368], [2.817, 3.598, 14.431], [2.901, 5.95, 21.777], [9.49, 9.788, 17.841], [1.49, 4.202, 22.261], [2.907, 9.464, 21.778], [1.107, 0.614, 16.064], [5.634, 9.457, 21.986], [8.367, 2.542, 19.652], [4.476, 1.644, 14.494], [2.859, 4.205, 23.734], [9.41, 2.449, 23.378], [0.374, 5.951, 21.978], [6.447, 0.772, 16.364], [8.113, 7.704, 23.751], [6.744, 4.204, 22.277], [0.055, 4.201, 23.796], [9.704, 4.186, 19.98], [2.906, 2.451, 21.777], [7.135, 2.53, 18.047], [2.859, 7.706, 23.729], [6.968, 0.825, 20.047], [8.343, 9.516, 19.535], [4.731, 5.6, 18.839], [9.408, 5.95, 23.377], [6.632, 10.272, 13.895], [8.112, 4.203, 23.751], [8.162, 9.461, 21.795], [0.542, 4.174, 18.463], [0.06, 0.701, 23.798], [9.37, 7.728, 19.434], [6.748, 0.705, 22.281], [6.619, 9.406, 18.352], [5.633, 2.454, 21.987], [6.743, 7.705, 22.278], [8.612, 5.706, 14.099], [1.739, 5.22, 14.296], [2.447, 8.381, 16.073], [1.675, 9.667, 18.092], [2.43, 10.114, 16.498], [5.506, 8.87, 12.148], [5.338, 7.28, 16.423], [7.121, 4.558, 16.056], [9.487, 0.798, 19.828], [1.713, 7.697, 20.184], [8.869, 7.732, 15.397], [4.09, 0.115, 16.728], [3.265, 6.169, 14.766], [6.003, 6.724, 13.887], [4.693, 3.645, 16.372], [1.864, 5.103, 12.487], [1.919, 1.992, 12.812], [0.476, 4.158, 14.939], [8.935, 3.335, 15.308], [3.925, 7.654, 15.399], [5.324, 0.21, 15.18], [0.088, 7.653, 17.309], [5.267, 4.132, 13.814]]}, "structure_after_r2SCAN": {"cell_angstrom": [10.5, 10.5, 29.0], "elements": "O O O Si O Si O Si O O O Si Si O Si O Si O O Si O O O Si Si O O O Si Si O Si O Si O Si O Si O Si O O Si O Si O O O O Si O O O O O O O O O O Si O Si O Si O O O O O Si O Hf Hf O Hf O O O O O O Hf O Hf Hf O Hf O Hf O O O O O Hf Hf Hf O O Hf O Hf O O O O Hf Hf O O O Hf O O O Hf O O Hf O O O Hf O O O O O O Hf O Hf O O O Hf O O Hf O O Hf O Ge O O Ge Pm O O O O O O O O O O Pm O Pm Ge Ge Pm O", "tags": "1110100110100011111010010000001110010101011001001011010100111100100011102221121221221211112211121112121211212121221211222122212121112122121212211111111111111111111111", "positions_angstrom": [[2.549, 5.8, 9.923], [1.759, 2.863, 17.588], [4.705, 0.614, 9.883], [3.048, 6.274, 8.432], [5.675, 5.669, 9.537], [3.704, 4.766, 5.966], [3.866, 1.414, 7.477], [4.22, 3.45, 14.624], [0.667, 7.0, 14.318], [5.513, 8.206, 5.352], [6.676, 5.189, 11.858], [8.765, 9.824, 6.284], [5.03, 0.634, 8.294], [2.208, 0.648, 5.528], [2.141, 9.348, 11.459], [10.052, 9.493, 9.954], [5.648, 7.198, 8.994], [9.545, 8.033, 12.352], [8.846, 1.827, 9.69], [8.962, 6.721, 6.476], [4.212, 6.242, 11.934], [8.94, 5.704, 7.755], [10.147, 10.12, 5.44], [2.635, 6.214, 11.475], [7.987, 1.631, 8.271], [7.657, 6.452, 5.505], [0.04, 3.918, 8.913], [5.44, 9.821, 7.402], [5.764, 9.775, 5.795], [8.961, 4.293, 8.552], [3.323, 10.178, 12.133], [9.809, 9.468, 11.581], [0.797, 1.299, 9.112], [3.611, 1.467, 5.877], [2.461, 5.691, 5.364], [5.459, 5.655, 12.793], [8.666, 0.412, 7.474], [7.567, 0.954, 12.76], [1.766, 6.825, 7.61], [0.814, 10.192, 9.079], [6.324, 6.992, 7.549], [8.095, 4.533, 9.878], [5.099, 1.944, 10.86], [6.371, 1.542, 8.344], [6.106, 6.777, 5.944], [8.594, 10.437, 12.002], [8.414, 3.063, 7.622], [5.112, 5.533, 5.541], [2.108, 9.624, 9.874], [1.471, 6.856, 6.001], [6.159, 8.24, 10.094], [0.771, 9.99, 12.153], [4.819, 0.511, 5.2], [3.786, 2.43, 11.564], [8.879, 8.308, 6.881], [5.848, 3.209, 10.224], [3.632, 4.993, 7.587], [3.628, 3.132, 5.554], [2.197, 7.765, 11.708], [8.209, 2.202, 13.473], [9.656, 7.232, 13.786], [4.556, 9.354, 14.221], [1.202, 9.896, 5.947], [1.726, 8.403, 5.467], [6.571, 4.635, 10.35], [1.096, 9.805, 7.551], [4.09, 7.516, 8.63], [7.354, 10.024, 5.468], [6.296, 1.145, 11.697], [0.38, 2.567, 11.365], [10.418, 2.467, 9.84], [10.402, 6.494, 5.734], [4.202, 9.958, 22.822], [9.458, 9.954, 22.834], [5.348, 1.206, 23.256], [2.759, 9.963, 19.19], [1.755, 6.39, 17.46], [0.422, 2.954, 21.437], [9.621, 6.103, 17.222], [5.674, 6.457, 21.436], [5.344, 4.708, 23.251], [3.934, 8.484, 18.562], [4.198, 6.455, 22.821], [8.204, 2.954, 21.251], [5.811, 1.376, 17.866], [1.54, 1.206, 21.719], [7.124, 4.777, 19.492], [5.885, 4.64, 17.484], [9.706, 2.97, 17.194], [8.547, 6.389, 19.024], [0.425, 9.955, 21.438], [8.2, 6.457, 21.25], [1.612, 1.211, 19.594], [7.16, 6.633, 17.458], [2.066, 4.695, 19.465], [1.534, 8.204, 21.715], [7.254, 6.78, 15.255], [3.019, 2.794, 19.132], [7.009, 8.086, 19.662], [2.908, 1.21, 23.194], [0.26, 1.319, 17.815], [0.102, 8.2, 23.249], [2.897, 6.598, 19.057], [5.344, 8.206, 23.252], [4.829, 3.232, 18.565], [4.111, 0.917, 18.994], [8.162, 1.206, 23.212], [5.78, 8.035, 18.076], [4.199, 2.955, 22.823], [2.652, 3.721, 14.242], [2.947, 6.452, 21.232], [9.544, 10.27, 17.325], [1.536, 4.704, 21.716], [2.953, 9.966, 21.234], [1.543, 0.932, 14.97], [5.68, 9.958, 21.442], [8.421, 3.068, 19.124], [4.406, 1.841, 14.221], [2.905, 4.707, 23.19], [9.456, 2.951, 22.833], [0.419, 6.452, 21.433], [6.488, 1.28, 15.962], [8.159, 8.206, 23.207], [6.79, 4.706, 21.733], [0.101, 4.702, 23.251], [9.756, 4.645, 19.241], [2.952, 2.953, 21.233], [7.143, 3.009, 17.6], [2.905, 8.208, 23.184], [7.01, 1.267, 19.555], [8.366, 9.966, 19.009], [4.73, 6.097, 18.425], [9.454, 6.452, 22.832], [6.699, 10.411, 13.719], [8.158, 4.705, 23.207], [8.208, 9.963, 21.251], [0.602, 4.691, 17.551], [0.106, 1.203, 23.254], [9.431, 8.208, 18.894], [6.794, 1.207, 21.736], [6.652, 9.866, 17.853], [5.678, 2.956, 21.443], [6.789, 8.207, 21.734], [8.723, 5.891, 13.926], [1.752, 5.412, 14.263], [2.477, 8.66, 15.724], [1.677, 10.266, 17.468], [2.573, 10.44, 15.901], [5.43, 9.297, 11.905], [5.367, 7.62, 16.06], [7.018, 4.89, 15.678], [9.512, 1.297, 19.344], [1.707, 8.212, 19.64], [8.907, 8.071, 15.032], [4.232, 0.278, 16.394], [3.3, 6.327, 14.643], [5.995, 6.958, 13.637], [4.587, 3.843, 16.134], [1.714, 5.321, 12.466], [2.034, 1.832, 12.722], [0.572, 4.627, 15.413], [8.79, 3.668, 15.047], [3.933, 7.902, 15.049], [5.385, 0.47, 14.89], [0.132, 8.137, 16.785], [5.135, 4.336, 13.632]]}, "notes_on_the_results": {"known_limit": "Where our DFT code holds a lanthanide's 4f shell in the core, it uses pslibrary's PAW files with an added f projector. That projector was set by agreement with VASP, so a repeat in VASP isn't wholly independent. "}, "run_times": ["melt and quench of 2 cells with the learned potential PET-MAD, 64 runs (166 atoms): 2,229 to 7,440 s each on 4 vCPUs (AMD EPYC, Intel Xeon).", "r²SCAN relaxation in our DFT code, 127 runs (166 atoms): 146 to 2,264 s each on 16 vCPUs (AMD EPYC, Intel Xeon).", "HSE06 single point in our DFT code, 4 runs (166 atoms): 524 to 1,050 s each on 16 vCPUs (AMD EPYC, Intel Xeon)."]}